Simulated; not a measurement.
{"formula": "SrY2O4", "space_group": "Fd-3m", "property": "point defect", "of": {"defect": "F on O's site"}, "method": {"name": "HSE06 supercell at one k-point, with the atoms held where r²SCAN left them after a search in PBEsol, and corrected for its size", "program": "VASP 6.6.1, with our DFT code for the band gap and the permittivities, and pydefect 0.10.1 for the correction"}, "notes": ["Charges from +1 to −1 were calculated, in a supercell of 56 atoms whose images lie 9.8 Å apart. There, at one mean-value k-point, away from Γ, VASP relaxed twelve defect structures with PBEsol, and then, with r²SCAN, the best at each charge that the defect held. A relaxation stops, often at its first step in the second functional, once it is predicted to gain under 4 meV more in the first or 8 meV in the second, and that gain is counted. One that runs out of steps may have up to 50 meV left. The size correction (after Kumagai and Oba) uses a static permittivity of 13.0.", "Only the nearest neighbours are listed, so longer bonds may be left out.", "The remaining notes are on the crystal's structure and ground state.", "The gap in r²SCAN is typically 20 to 30% too narrow, by our tests."], "caution": "Some of these results are doubtful; see the notes after them.", "values": {"host_band_gap_eV": 5.28, "stable_charges": [1, -1], "further_charges_may_be_stable": true, "transition_levels": [{"charges": "+1/-1", "above_valence_band_eV": 5.13, "below_conduction_band_eV": 0.15}]}, "structure": {"origin_choice": 2, "cell": {"a": 9.78}, "sites": [["Sr", "8a", 0.125, 0.125, 0.125], ["Y", "16d", 0.5, 0.5, 0.5], ["O", "32e", 0.2669, 0.2669, 0.2669]], "relaxed_in": "r²SCAN", "starting_structure": "a calculated one from the Open Quantum Materials Database"}, "ground_state": {"method": "r²SCAN", "program": "our DFT code", "energy_above_hull_meV_per_atom": 26, "magnetic_order": "none"}, "notes_on_the_results": {"notes": ["VASP then ran HSE06 on three of the defect's structures and on the perfect cell, with the atoms held. Those are the states that were stable in r²SCAN or might become so, and the hybrid hasn't tested any other charge. The valence-band top is the perfect cell's highest level, moved by r²SCAN's step from its k-point to the true top, and the gap of 5.3 eV is HSE06's by our DFT code.", "As the Fermi level rises through the gap, the defect's charge goes from +1 to −1. (+1/−1) lies 5.13 eV above the valence-band top and 0.15 eV below the conduction-band bottom. It takes more than one electron at once, but there the charge 0 lies 0.06 eV higher, so near that a negative U isn't shown.", "Counting from the valence-band top, the study from r²SCAN's energies, in the same gap, has (+1/−1) at 5.08 eV.", "At a charge of +1, it has 3 Y at 2.45 Å and 1 Sr at 2.46 Å, where O had 3 Y at 2.29 Å and 1 Sr at 2.40 Å. At a charge of −1, it has 2 Y at 2.35 Å, 2 Sr at 2.45 Å and 3 O at 2.60 to 2.85 Å, where O had 3 Y at 2.29 Å, 1 Sr at 2.40 Å and 1 O at 2.99 Å (of which 1 Y is now 3.95 Å away), and lies 1.6 Å off the site.", "HSE06 often makes so wide a gap too narrow, by a few tenths of an eV or, in the widest, by over 2 eV, so levels may lie further from one edge or both than is given, and one just inside the true gap may be missed.", "The remaining notes are on the crystal's structure and ground state.", "The crystal lies 26 meV per atom above another structure of this formula, a measured one (COD 2002282) in space group Pnma."], "on_the_method": {"known_error": "Twenty donors' levels were 0.13 eV from measured ones on average, but the eight deeper than 0.1 eV were 0.3 off and the worst 1.2."}}, "run_times": {"this_property": ["Our DFT code, r²SCAN single point (14 atoms, 4×4×4 k-mesh): 7 s on 4 vCPUs (AMD EPYC).", "Our DFT code, HSE06 single point with band energies (14 atoms, 3×3×3 k-mesh, bands at 1 k-point): 18 s on 16 vCPUs (AMD EPYC).", "Our DFT code, r²SCAN single point with band energies (14 atoms, 5×5×5 k-mesh, bands at 4 k-points): 9 s on 4 vCPUs (AMD EPYC).", "Our DFT code, r²SCAN DFPT Γ-point phonons, permittivity and Born charges with their ground state (14 atoms, 4×4×4 k-mesh, further k-points of its own for the field's response): 29 s on 16 vCPUs (AMD EPYC).", "pydefect, finite-size charge corrections, 13 runs: 2 s each on 4 vCPUs (Intel Xeon), summing to 26 s.", "Its runs, timed or not, include those on the perfect crystal, and the semilocal search for the defect's structures."]}}